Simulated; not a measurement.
{"formula": "Mg14VZn", "space_group": "P-6m2", "property": "Bader charges", "method": {"name": "r²SCAN, with Bader's analysis of the density", "program": "our DFT code", "known_error": "In our tests on over 100 crystals, our DFT code's and VASP's mean charges of an element differed by 0.01 e in the median, and by about 0.3 e at most, in perchlorates, where our DFT code's match a calculation with all the electrons."}, "notes": ["A Bader charge is not an oxidation state: in a salt it's usually smaller, and in an alloy it also counts how the atoms share the space.", "Our own script averages the atoms' charges, and gives any maximum of the density on a bond between two like atoms of a non-metal or metalloid to those atoms.", "Electrons between the atoms, as in an electride, count as an atom's unless the density has a maximum there.", "The remaining notes are on the crystal's structure and ground state.", "r²SCAN can give a metal moments that are too large, or that the real one lacks, and can choose the wrong order."], "caution": "Some of these results are doubtful; see the notes after them.", "values": {"mean_charges_e": {"Mg": null, "V": -4.54, "Zn": -2.42}, "mean_basin_volumes_Å3": {"Mg": 15.2, "V": 63.6, "Zn": 41.6}, "electrons_outside_the_atoms_per_formula_unit": null}, "structure": {"cell": {"a": 6.273, "c": 10.006}, "sites": [["Mg", "2g", 0, 0, 0.2487], ["Mg", "3j", 0.8322, 0.1678, 0], ["Mg", "3k", 0.8343, 0.1657, 0.5], ["Mg", "6n", 0.4954, 0.5046, 0.2512], ["V", "1c", "1/3", "2/3", 0], ["Zn", "1d", "1/3", "2/3", 0.5]], "relaxed_in": "r²SCAN", "starting_structure": "a calculated one from the Alexandria database"}, "ground_state": {"method": "r²SCAN", "program": "our DFT code", "energy_above_hull_meV_per_atom": 56, "magnetic_order": "antiferromagnetic"}, "notes_on_the_results": {"notes": ["The density has maxima away from the nuclei, whose 2.31 electrons per formula unit belong to no atom.", "Some are so faint that a small change of the density could remove them. Mg has +0.66 e with them and about +0.54 without, so its charge is not settled.", "The basins leave out 7% of the cell, where the density is under 0.001 electrons per bohr³ or belongs to no atom.", "The remaining notes are on the crystal's structure and ground state.", "A non-collinear magnetic order, of which none was calculated, is likely to be lower.", "In its magnetic order, a distortion strains the crystal by up to 0.2% and shifts atoms by up to 0.02 Å, which is averaged out in the structure that is given."]}, "run_times": {"this_property": ["Our DFT code, r²SCAN single point with Bader charges (32 atoms, 324 k-points, spin-polarised): 2.9 min on 16 vCPUs (AMD EPYC)."]}}